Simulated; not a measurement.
{"formula": "Sc5Pt4Ge6", "space_group": "Immm", "property": "Bader charges", "method": {"name": "r²SCAN, with Bader's analysis of the density", "program": "our DFT code", "known_error": "In our tests on over 100 crystals, our DFT code's and VASP's mean charges of an element differed by 0.01 e in the median, and by about 0.3 e at most, in perchlorates, where our DFT code's match a calculation with all the electrons."}, "notes": ["Sites are numbered by element in the order of the structure's list, and are given only where an element's atoms differ by 0.05 e or more.", "A Bader charge is not an oxidation state: in a salt it's usually smaller, and in an alloy it also counts how the atoms share the space.", "Our own script averages the atoms' charges, and gives any maximum of the density on a bond between two like atoms of a non-metal or metalloid to those atoms.", "Electrons between the atoms, as in an electride, count as an atom's unless the density has a maximum there.", "The values leave out spin–orbit coupling."], "structure": {"cell": {"a": 4.063, "b": 9.683, "c": 13.355}, "sites": [["Sc", "2a", 0, 0, 0], ["Sc", "4h", 0, 0.1702, 0.5], ["Sc", "4i", 0, 0, 0.2714], ["Pt", "8l", 0, 0.2667, 0.1669], ["Ge", "4j", 0.5, 0, 0.4087], ["Ge", "8l", 0, 0.3737, 0.3566]], "relaxed_in": "r²SCAN", "starting_structure": "a calculated one, made by putting other elements into a structure from the Materials Project or the Crystallography Open Database and relaxing it with the learned potential PET-OMat"}, "values": {"mean_charges_e": {"Sc": 1.59, "Pt": -1.2, "Ge": -0.52}, "charges_of_unlike_sites_e": {"Ge1": -0.78, "Ge2": -0.39}, "mean_basin_volumes_Å3": {"Sc": 11.3, "Pt": 23.1, "Ge": 18.9}}, "ground_state": {"method": "r²SCAN", "program": "our DFT code", "energy_above_hull_meV_per_atom": 36, "magnetic_order": "none"}, "run_times": {"this_property": ["Our DFT code, r²SCAN single point with Bader charges (15 atoms, 375 k-points): 17 s on 16 vCPUs (AMD EPYC)."]}}